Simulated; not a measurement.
{"formula": "Ca2ZnBiSb", "space_group": "Cmc2_1", "property": "lattice thermal conductivity", "of": {"temperature_K": 300}, "method": {"name": "the phonons' Boltzmann equation with three-phonon, four-phonon and isotope scattering, and wave-like tunnelling between branches, on forces from r²SCAN+rVV10", "program": "The DFT code, phono3py 4.13 and FourPhonon 1.3, with our own scripts for the force constants", "known_error": "In our test of r²SCAN near 300 K on 44 crystals that are bonded in three dimensions, it lay typically 13% above single crystals' measured values and 50% above polycrystals', and one in ten was off by a factor of 2."}, "notes": ["The crystal is taken as perfectly ordered, and any mixing of its elements on one kind of site, as in a solid solution, would usually lower the conductivity, and greatly if their masses differ widely.", "The conductivity is a mean over directions, for the perfect lattice as it is at 0 K, whether or not that survives to this temperature.", "The force constants were fitted to the forces in 142 randomly displaced supercells, with Born charges found by perturbation theory with r²SCAN.", "The strongest bonds set the cubic forces' share, which says little of a loosely held atom.", "The carriers' medians are weighted by the heat that each mode carries, and that of the free path needn't be the product of the other two. These medians follow whichever modes still carry the heat, so more scattering can raise them.", "Branches are counted from the lowest at each wavevector.", "The phonons' mesh has 810 wavevectors, and a listed mode's share of the heat is that of all its equivalent wavevectors together. The modes nearest Γ also stand for the longer waves that the mesh misses, so their shares, and those of the lowest frequencies, depend on the mesh.", "Tunnelling between branches is in the conductivity, and is left out of the shares of the heat and of the medians.", "Wavevectors q are in the reciprocal axes of the conventional cell. After ≡ comes the shortest equivalent one.", "The vibrations are calculated without spin–orbit coupling, which can shift them with such heavy atoms.", "The remaining notes are on the crystal's structure and ground state.", "Without spin–orbit coupling, the gap in r²SCAN+rVV10 of a compound of Pb, Bi or Po can be far wider than the real one, as it is in PbTe and Bi₂Te₃.", "With spin–orbit coupling a gap in r²SCAN+rVV10 is usually too narrow, so it needn't be nearer the real one than the gap without."], "values": {"conductivity_W_per_m_K": 1.2, "conductivity_by_axis_W_per_m_K": {"a": 1.7, "b": 0.89, "c": 1.0}, "isotopically_pure_conductivity_W_per_m_K": 1.2, "conductivity_in_100_nm_grains_W_per_m_K": 0.89, "conductivity_by_axis_within_one_100_nm_grain_W_per_m_K": {"a": 1.2, "b": 0.7, "c": 0.81}, "frequency_below_which_heat_is_carried_in_100_nm_grains_cm-1": {"50%": 49, "90%": 182}, "percent_of_heat_by_the_lowest_three_branches_in_100_nm_grains": 52, "lattice_thermal_diffusivity_mm2_per_s": 0.85, "isochoric_heat_capacity_MJ_per_m3_K": 1.41, "heat_carriers": {"median_free_path_nm": 20, "median_speed_km_per_s": 1.8, "median_lifetime_ps": 9.4, "percent_of_heat_capacity_that_carries_half_the_heat": 0.63}, "frequency_below_which_heat_is_carried_cm-1": {"50%": 33, "90%": 147}, "percent_of_heat_by_frequency_cm-1": {"0 to 20": 21, "20 to 40": 36, "40 to 60": 14, "60 to 80": 6, "80 to 100": 4, "100 to 120": 4, "120 to 140": 3, "140 to 160": 2, "160 to 180": 2, "180 to 200": 3, "over 200": 4}, "percent_of_heat_by_branch": {"1": 16, "2": 21, "3": 27, "4": 7, "5": 2, "6": 2, "7 to 30": 25}, "modes_that_carry_the_most_heat": [{"branch": 3, "at": "q = (1/15, 0, 0)", "equivalent_wavevectors": 2, "frequency_cm-1": 20, "speed_km_per_s": 4.0, "lifetime_ps": 76, "percent_of_heat": 6.5}, {"branch": 1, "at": "q = (1/15, 0, 0)", "equivalent_wavevectors": 2, "frequency_cm-1": 11, "speed_km_per_s": 2.3, "lifetime_ps": 130, "percent_of_heat": 3.7}, {"branch": 3, "at": "q = (1/15, 0, 1/9)", "equivalent_wavevectors": 4, "frequency_cm-1": 27, "speed_km_per_s": 3.6, "lifetime_ps": 28, "percent_of_heat": 3.5}, {"branch": 2, "at": "q = (0, 0, 1/9)", "equivalent_wavevectors": 2, "frequency_cm-1": 12, "speed_km_per_s": 2.3, "lifetime_ps": 110, "percent_of_heat": 3.5}, {"branch": 3, "at": "q = (0, 1/3, 0)", "equivalent_wavevectors": 2, "frequency_cm-1": 24, "speed_km_per_s": 3.5, "lifetime_ps": 24, "percent_of_heat": 2.3}, {"branch": 3, "at": "q = (1/15, 1/3, 0)", "equivalent_wavevectors": 4, "frequency_cm-1": 33, "speed_km_per_s": 3.9, "lifetime_ps": 13, "percent_of_heat": 2.3}, {"branch": 2, "at": "q = (1/15, 1/3, 0)", "equivalent_wavevectors": 4, "frequency_cm-1": 17, "speed_km_per_s": 2.0, "lifetime_ps": 40, "percent_of_heat": 1.8}, {"branch": 3, "at": "q = (0, 0, 1/9)", "equivalent_wavevectors": 2, "frequency_cm-1": 16, "speed_km_per_s": 2.9, "lifetime_ps": 33, "percent_of_heat": 1.6}], "heat_capacity_weighted_anharmonic_linewidth_percent_of_frequency": 3.4, "cubic_forces_at_classical_thermal_displacements_percent_of_harmonic": 20, "four_phonon_percent_of_heat_carrying_phonons_scattering": 14, "tunnelling_percent_of_conductivity": 10}, "structure": {"cell": {"a": 4.579, "b": 17.199, "c": 7.186}, "sites": [["Ca", "4a", 0, 0.0167, 0], ["Ca", "4a", 0, 0.1993, 0.2861], ["Zn", "4a", 0, 0.4101, 0.16], ["Bi", "4a", 0, 0.1705, 0.7607], ["Sb", "4a", 0, 0.4324, 0.779]], "relaxed_in": "r²SCAN+rVV10", "starting_structure": "a calculated one from the Open Quantum Materials Database"}, "ground_state": {"method": "r²SCAN+rVV10", "program": "dft", "energy_above_hull_meV_per_atom": 0, "magnetic_order": "none"}, "notes_on_the_results": {"notes": ["The conductivity would be 18% higher without four-phonon scattering, and unchanged in the relaxation-time approximation.", "Our own correction for the longest sound waves, which phono3py's mesh samples poorly, gives 13% of the conductivity.", "The grains' walls are taken to scatter every phonon. The conductivity in grains includes 0.12 W/(m K) of tunnelling, which was calculated again with the walls' scattering added to the modes' widths. The values by axis within one grain include tunnelling.", "Tunnelling isn't calculated again for the mean values without four-phonon scattering and with one isotope of each element, but is held at 0.12 W/(m K).", "By the fitted force constants, the lowest optical mode at Γ is 47 cm⁻¹, moving the atoms mostly along c, with 89% of its kinetic energy on Bi; and the lowest mode of the waves that double the cell, at the zone-boundary point q = (1, 0, 0) ≡ (0, 1, 0), is 22 cm⁻¹, moving the atoms mostly along c, with 50% of its kinetic energy on Bi, 26% on Sb, 14% on Zn and 10% on Ca. Under 40 cm⁻¹ the fit can be off by tens of cm⁻¹, and can hide a weak instability. A mode can be low because its atoms are heavy, so these shares needn't show which atom is held most loosely.", "A separate calculation of its harmonic spectrum, by frozen waves, found no imaginary mode at its own wavevectors."]}, "run_times": {"this_property": ["Drawing of randomly displaced supercells: 1 s on 4 vCPUs (AMD EPYC).", "r²SCAN+rVV10 single point, 146 runs: from 18 s (30 atoms, 24 k-points) to 69 s (50 atoms, 40 k-points) on 16 vCPUs (AMD EPYC), summing to 82 min.", "r²SCAN DFPT permittivity and Born charges with their ground state (10 atoms, 160 k-points, further k-points of its own for the field's response): 1.8 min on 16 vCPUs (AMD EPYC).", "phono3py and FourPhonon, phonon Boltzmann transport with three-phonon scattering and randomly sampled four-phonon processes, after a fit of force constants to given forces (10 atoms, 810 three-phonon q-points): 3.3 min on 16 vCPUs (AMD EPYC).", "Together these used 23 vCPU-hours."]}}